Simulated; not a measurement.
{"formula": "Cu3As4O6F6", "space_group": "I23", "property": "magnetic ground state among collinear orders", "method": {"name": "r²SCAN+U (U = 3 eV on Cu)", "program": "dft", "known_error": "It can choose the wrong order, or give one to a crystal that really has none, and on three antiferromagnets of divalent Cu in our tests, r²SCAN with a U made the strongest coupling 1.3 to 1.9 times the measured one. Its competing phases and elements may have used any of our builds. Put on one zero, their energies agreed within 0.13 meV per atom in nine of ten, but about one magnetic run in fifty ended in another state."}, "notes": ["The moments are spins alone, and a site's is that within a sphere whose radius is about 0.4 of its atom's shortest bond.", "In our tests on ten oxides and oxychlorides of divalent Cu, the gap in r²SCAN with a U missed measured ones by 0.4 eV on average, and was from 1.0 too narrow to 0.4 too wide.", "With a U, an order of the d orbitals can distort a crystal far more than it really does."], "caution": "Some of these results are doubtful; see the notes after them.", "structure": {"cell": {"a": 8.007}, "sites": [["Cu", "6b", 0, 0.5, 0.5], ["As", "8c", 0.1462, 0.1462, 0.1462], ["O", "12d", 0.2382, 0, 0], ["F", "12e", 0.2664, 0.5, 0]], "relaxed_in": "r²SCAN+U (U = 3 eV on Cu)", "starting_structure": "a calculated one from the Alexandria database"}, "values": {"magnetic_order": "antiferromagnetic", "kind_of_order_is_decided_in_this_method": true, "net_moment_μB_per_formula_unit": 0.0, "site_moments_μB": {"Cu": [0.78, -0.78], "F": [0.04, -0.04]}, "list_of_orders": [{"order": "the ground state's order (spins opposed in all of the Cu–Cu pairs at 4.00 Å)", "energy_meV_per_magnetic_atom": -14.7}, {"order": "spins opposed in 2/3 of the Cu–Cu pairs at 4.00 Å", "energy_meV_per_magnetic_atom": -9.6}, {"order": "spins opposed in 1/3 of the Cu–Cu pairs at 4.00 Å", "energy_meV_per_magnetic_atom": -4.9}, {"order": "parallel spins", "energy_meV_per_magnetic_atom": 0}]}, "ground_state": {"method": "r²SCAN+U", "program": "dft", "energy_above_hull_meV_per_atom": 30}, "notes_on_the_results": {"notes": ["By their coarse meshes of k-points, the list's energies can be several meV off.", "The crystal's relaxation began in space group I-43m with 19 atoms in the primitive cell, and didn't keep that symmetry.", "Spins are opposed in all of the Cu–Cu pairs at 4.00 Å and in none at 5.66 Å. The spins form alternating (111) layers, 2.3 Å apart. The pairs that F bridges at over 140° are Cu–F–Cu at 4.00 Å (180°), all opposed.", "This is the lowest state found from five collinear starts. The list's distances and energies, per Cu, are from rougher runs with fewer k-points, on the structure relaxed from parallel spins. With the two compared states relaxed and with the full k-points, this state lies 14.8 meV per Cu below parallel spins. The list leaves out the state without moments, which lies at +733.", "The electrons with a U may settle in several states, and this is the lowest that a search found in this cell. The orbitals with a U have less symmetry than the starting structure, and the atoms were free to follow. A run that starts from free atoms' orbitals, with high parallel spins, ends instead in another insulating state. That lies 6 meV per atom above the lowest state that a search of the orbitals finds, with both on a starting guess that a learned potential had relaxed and DFT hadn't."]}}